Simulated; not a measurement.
{"film": "amorphous InGaZnO₄", "defect": "one H in an oxygen vacancy", "method": "Plane-wave PAW DFT in VASP 6.6.1, with the potentials In_d, Ga_d_GW, Zn, O and H, at 450 eV, in a periodic amorphous cell of about 72 metal atoms, made self-consistent at the one k-point (¼, ¼, ¼). Each run begins with a rough one in PBEsol, which in a charged cell gives a BRMIX warning, as it starts from neutral atoms. Every run is a single point at a structure that r²SCAN relaxed in our DFT code, in a cell that a learned potential had quenched. A defect's structure is a minimum from a search about one site. It needn't be the lowest there, nor its charge the stable one. The cell has one defect for about 100 O, and a uniform background cancels any charge. Its O are matched to the perfect film's by the least movement, which also names any vacant site, and a distance from the defect is from the nearest of that site and its H. r²SCAN and LAK are meta-GGAs, and HSE06 is a screened hybrid. A quadrupole coupling, as NMR sees it, is C_Q = eQV_zz/h, where V_zz is the largest principal value in size of the electric field gradient at the nucleus, with the atoms at rest and no spin. η is that tensor's asymmetry, from 0 to 1, and near 1 the sign of C_Q means little. Q is 2.85783 for ²H, −25.58 for ¹⁷O, 772 for ¹¹⁵In, 107 for ⁷¹Ga and 122 for ⁶⁷Zn, in mb (Pyykkö, Mol. Phys. 116, 1328, 2018), the last good to 8%. The cores are frozen, so their polarisation is left out. The atoms described are any H, any hydroxyl's O, the nearest metal to any H on metal and, where electrons are trapped, the nearby metal or pair of metals whose spheres gain most s electrons in r²SCAN. Beside an H, those must also match the metals that hold the electrons in our DFT code. If that leaves no O or no metal, the most changed one is added, which is that within 4 Å whose 1s level the defect moves most, up or down. In, Ga and Zn count as bonded to O within 2.65, 2.35 and 2.5 Å, and to H within 2.45, 2.2 and 2.25, and H to O within 1.3.", "film's_making": "The film is modelled by 8 cubic, periodic and stoichiometric cells of 168 atoms, with no surface and no hydrogen of their own. A learned potential cooled each from a melt, at 10 K/ps from 1,900 to 700 K, at no pressure. r²SCAN relaxed the cells to zero pressure, though a cube keeps a shear stress of about 1 GPa, and aged them: it put a vacancy (neutral, and +2) or a proton at each O, or a hydride beside each metal atom, relaxed, undid that and relaxed again, and kept any form that was over 0.04 eV lower with no O–O or metal–metal bond. A wider search can still find lower ones. A sputtered or ALD film isn't made so, and its structure may differ.", "known_errors": "Against PySCF's r²SCAN with all electrons in 11 small molecules, the gradients at In, Ga and Zn were on average 10 to 12% too small with the usual potentials, and 2 to 4% with semicore ones, which free the next s and p shells. With either they were about 4% too small at O, and 3% too large at H. In four cells of amorphous InGaZnO₄, semicore potentials raised In's by 10%, Ga's by 9% and Zn's by 4%. No value here is corrected for that. In five defects' cells with the usual potentials, a cutoff of 600 eV or four k-points moved an element's in r²SCAN by under 1% on average. No larger cell was tried, and no second code has repeated a film.", "lab_check": "Against seven measured couplings of Zn, Ga and O in crystalline oxides and hydroxides, r²SCAN's median miss was 20%, which misses our bar of 15%, LAK's 20% and HSE06's 18%. r²SCAN's were 20 to 26% too small at three Ga, 43% at the one Zn, and up to 17% too large at three O. With semicore potentials, which we tried afterwards, its median miss was 18%. We found none at In or H, or in a film.", "series": "Quadrupole couplings: single H atoms in oxygen vacancies in amorphous InGaZnO₄", "cell": {"name": "cell 1, site 157", "atoms_with_no_defect": "In24 Ga24 Zn24 O96", "side_Å": 12.93, "film's_density_g/cm³": 5.84}, "charge": "−1", "hydrogen_is": "H on metal", "metals_about_the_vacant_site_in_the_perfect_film": "GaZn2", "atoms_within_4_Å_of_the_defect_or_described_below,_by_their_numbers_in_this_cell,_xyz_in_Å": "the vacant site: 0.07 -0.55 0.28; H 167: 0.00 0.00 0.00; Ga 47: -0.63 -0.01 -1.48; Zn 62: -0.03 1.29 1.32; Zn 64: 1.73 -1.36 0.02; O 91: -2.40 -1.11 0.55; Ga 26: 0.79 -2.59 1.75; O 87: 0.63 0.89 -2.44; O 106: 1.04 2.46 0.21; O 123: -0.74 -1.74 -2.06; O 139: -1.86 1.91 0.75; O 146: 2.83 0.12 -0.29; O 138: -0.75 0.24 2.93; Zn 48: 2.03 1.62 -1.28; Zn 58: -1.76 -1.37 2.40; O 107: -2.34 0.60 -1.71; Ga 34: -2.96 0.58 0.03; O 99: -0.96 -3.09 2.10; In 5: -2.19 -2.75 -0.74; O 124: 1.79 1.35 2.66; O 95: 2.27 -2.86 -1.30; Zn 54: 1.15 -0.18 3.67; Zn 60: 3.30 1.04 1.44; O 148: 1.38 -2.09 3.47; O 132: -0.73 -4.23 -0.87", "about_this_form": ["A wider search in r²SCAN has since found a lower form at this site and charge.", "Its H is bonded as at charge +1, and metals nearby trap the two further electrons. Except in Ga-rich films with no In, such forms nearly always lie over their site's form at +1 in HSE06, even with the Fermi level at the conduction edge.", "The film doesn't go back once this defect is undone, so its changes include a lasting rearrangement."], "nuclei": [{"nucleus": "²H of atom 167", "is": "an H on metal", "neighbours_(and_how_many_O_each_metal_has)": "Ga at 1.60 Å (3 O), Zn at 1.85 Å (4 O), Zn at 2.20 Å (2 O); nearest O at 2.67 and 2.68 Å", "C_Q_MHz": {"r²SCAN": 0.073, "LAK": 0.075, "HSE06": 0.075}, "η": {"r²SCAN": 0.29, "LAK": 0.28, "HSE06": 0.31}}, {"nucleus": "¹⁷O of atom 95", "is": "the most changed O within 4 Å", "neighbours_(and_how_many_O_each_metal_has)": "Ga at 1.87 Å (4 O), Zn at 2.07 Å (2 O), In at 2.16 Å (5 O), Zn at 2.17 Å (4 O)", "from_the_defect_Å": 3.56, "in_the_perfect_film": "Ga at 1.90 Å (4 O), Zn at 1.93 Å (3 O), Zn at 2.14 Å (4 O), In at 2.19 Å (5 O)", "moved_from_there_Å": 0.13, "in_the_perfect_film_in_r²SCAN": {"C_Q_MHz": 2.37, "η": 0.29}, "C_Q_MHz": {"r²SCAN": 3.28, "LAK": 3.19, "HSE06": 3.41}, "η": {"r²SCAN": 0.49, "LAK": 0.55, "HSE06": 0.45}}, {"nucleus": "⁷¹Ga of atom 47", "is": "the nearest metal to an H on metal", "neighbours": "O at 1.82, 1.83 and 1.84 Å; H at 1.60 Å; nearest metal Ga at 2.84 Å", "from_the_defect_Å": 1.6, "in_the_perfect_film": "O at 1.83, 1.83, 1.85 and 1.86 Å; nearest metal Ga at 2.83 Å", "moved_from_there_Å": 0.19, "in_the_perfect_film_in_r²SCAN": {"C_Q_MHz": 8.4, "η": 0.82}, "C_Q_MHz": {"r²SCAN": -7.9, "LAK": -7.9, "HSE06": -8.1}, "η": {"r²SCAN": 0.43, "LAK": 0.43, "HSE06": 0.46}}, {"nucleus": "⁷¹Ga of atom 26", "is": "a metal with a share of the trapped electrons", "neighbours": "O at 1.86, 1.88 and 1.97 Å; nearest metal Zn at 2.32 Å", "from_the_defect_Å": 2.62, "in_the_perfect_film": "O at 1.83, 1.84, 1.85 and 1.87 Å; nearest metal Zn at 2.94 Å", "moved_from_there_Å": 2.21, "s_electrons_gained_in_r²SCAN": 0.13, "in_the_perfect_film_in_r²SCAN": {"C_Q_MHz": -7.4, "η": 0.74}, "C_Q_MHz": {"r²SCAN": -24.9, "LAK": -26.4, "HSE06": -26.0}, "η": {"r²SCAN": 0.86, "LAK": 0.81, "HSE06": 0.83}}, {"nucleus": "⁶⁷Zn of atom 64", "is": "a metal with a share of the trapped electrons", "neighbours": "O at 1.87 and 2.07 Å; H at 2.20 Å; nearest metal Ga at 2.32 Å", "from_the_defect_Å": 1.87, "in_the_perfect_film": "O at 1.89, 1.89 and 1.93 Å; nearest metal Ga at 2.88 Å", "moved_from_there_Å": 0.24, "s_electrons_gained_in_r²SCAN": 0.12, "in_the_perfect_film_in_r²SCAN": {"C_Q_MHz": 50.4, "η": 0.14}, "C_Q_MHz": {"r²SCAN": -43.5, "LAK": -44.4, "HSE06": -45.5}, "η": {"r²SCAN": 0.98, "LAK": 0.98, "HSE06": 0.94}}], "other_atoms_within_4_Å": {"columns": "the atom (and its neighbours), its distance from the defect in Å, C_Q in MHz in the perfect film in r²SCAN, the same here in r²SCAN, LAK and HSE06, and η here in r²SCAN", "rows": ["Zn 62 (4 O and 1 H, was 5 O) 1.85 -18.0 31.6 31.9 31.7 0.53", "O 91 (InGaZn) 2.55 4.29 4.64 4.33 4.82 0.74", "O 87 (Ga2Zn) 2.67 4.93 4.51 4.08 4.72 0.63", "O 106 (GaZn2) 2.68 4.79 4.99 4.65 5.14 0.17", "O 123 (InGaZn) 2.75 2.78 3.39 3.19 3.51 0.32", "O 139 (Ga2Zn) 2.77 5.28 5.25 4.94 5.36 0.40", "O 146 (Zn4) 2.85 -2.39 -1.84 -1.75 -1.91 0.43", "O 138 (InZn3) 2.88 -2.14 -2.15 -2.03 -2.36 0.87", "Zn 48 (4 O) 2.89 -12.3 -12.4 -12.6 -13.1 0.30", "Zn 58 (4 O) 2.91 16.6 -9.0 -9.2 -9.4 0.52", "O 107 (Ga2Zn) 2.96 5.23 4.97 4.69 5.14 0.34", "Ga 34 (4 O) 3.02 -21.4 -17.0 -17.0 -17.7 0.79", "O 99 (Ga2Zn) 3.29 4.97 4.95 4.61 5.15 0.89", "In 5 (5 O) 3.31 -164 -137 -136 -143 0.55", "O 124 (InZn3) 3.48 3.74 3.27 3.04 3.43 0.95", "Zn 54 (4 O) 3.58 -17.5 -18.9 -19.2 -19.8 0.85", "Zn 60 (4 O) 3.74 24.0 23.0 23.3 23.2 0.48", "O 148 (Ga2Zn) 3.77 5.11 5.27 4.96 5.45 0.05", "O 132 (In2Ga) 3.93 5.63 5.68 5.28 5.91 0.48"]}, "run_times": ["r²SCAN ground state, with core levels and field gradients, in VASP, 2 runs (168 atoms): 577 to 670 s each on 16 vCPUs (AMD EPYC).", "LAK ground state, with core levels and field gradients, in VASP (168 atoms): 922 s on 16 vCPUs (AMD EPYC).", "HSE06 ground state, with core levels and field gradients, in VASP (168 atoms): 3,196 s on 16 vCPUs (AMD EPYC)."]}